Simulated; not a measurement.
{"formula": "La3Rh2Al4", "space_group": "C2/m", "property": "electric field gradients and quadrupole couplings", "method": {"name": "r²SCAN", "program": "dft", "known_error": "In our tests on 74 crystals, 83 quadrupole couplings of various elements lay typically 10% from the measured ones, and within 25% four times in five, though small ones can be far off."}, "notes": ["The gradients are for atoms at rest. Vzz is the tensor's principal value of largest size. A coupling is the size of eQVzz/h, for the isotope's tabulated quadrupole moment Q (Stone, IAEA, INDC(NDS)-0833, 2021). A site's number counts its element's sites in the structure's order."], "caution": "Some of these results are doubtful; see the notes after them.", "values": {"sites": {"La1": {"Vzz_1e21_V_per_m2": 11.0, "asymmetry": 0.41, "isotope": "139La", "quadrupole_coupling_size_MHz": 54.9, "highest_NQR_line_MHz": 11.6}, "La2": {"Vzz_1e21_V_per_m2": 4.38, "asymmetry": 0.02, "isotope": "139La", "quadrupole_coupling_size_MHz": 21.8, "highest_NQR_line_MHz": 4.68}, "Rh": {"Vzz_1e21_V_per_m2": 4.72, "asymmetry": 0.98}, "Al1": {"Vzz_1e21_V_per_m2": 2.45, "asymmetry": 0.88, "Vzz_axis": "at 68° to its shortest bond (to Rh)", "isotope": "27Al", "quadrupole_coupling_size_MHz": 8.7, "highest_NQR_line_MHz": 2.34}, "Al2": {"Vzz_1e21_V_per_m2": -1.67, "asymmetry": 0.71, "Vzz_axis": "at 18° to its shortest bond (to Rh)", "isotope": "27Al", "quadrupole_coupling_size_MHz": 5.93, "highest_NQR_line_MHz": 1.65}}}, "structure": {"cell": {"a": 10.751, "b": 4.622, "c": 8.415, "beta": 99.95}, "sites": [["La", "2a", 0, 0, 0], ["La", "4i", 0.3948, 0, 0.2982], ["Rh", "4i", 0.3089, 0, 0.6242], ["Al", "4i", 0.1143, 0, 0.4148], ["Al", "4i", 0.2831, 0, 0.9103]], "relaxed_in": "r²SCAN", "starting_structure": "a calculated one from the Alexandria database"}, "ground_state": {"method": "r²SCAN", "program": "dft", "energy_above_hull_meV_per_atom": 79, "magnetic_order": "none"}, "notes_on_the_results": {"notes": ["By Löwdin's projections, Al1's p orbital along the axis of Vzz holds 0.66 electrons, and the two across it 0.74 each on average; Al2's p orbital along the axis of Vzz holds 0.77 electrons, and the two across it 0.72 each on average. These counts move charge from anions to cations, so they compare only between sites with like neighbours, and to about 0.03 electron. In our tests an imbalance of under 0.2 electron followed the gradient poorly.", "At La1, La2 and Rh, a coarser mesh of k-points may change the gradient by up to a quarter, or by 0.04 × 10²¹ V/m² where it is small.", "Where the asymmetry is near 1, Vzz's sign and axis say little."]}, "run_times": {"this_property": ["r²SCAN single point with electric field gradients, 2 runs (9 atoms): 14 s (960 k-points) and 25 s (1,920 k-points) on 16 vCPUs (AMD EPYC).", "r²SCAN single point (9 atoms, 450 k-points): 13 s on 16 vCPUs (AMD EPYC).", "Together these used 14 vCPU-minutes."]}}